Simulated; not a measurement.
{"formula": "BaAg2ZrBr8", "space_group": "P-1", "property": "effective masses", "method": {"name": "r²SCAN+rVV10 without spin–orbit coupling or phonons, as the bare bands' conductivity masses, averaged over each edge's carriers at 300 K", "program": "The DFT code and BoltzTraP2 26.3.1", "known_error": "We have no test on bands as narrow as its holes', whose masses depend strongly on the functional, and whose real carriers often hop as small polarons, while in our tests the electrons' masses of 12 semiconductors were 8% off HSE06's."}, "notes": ["A carrier's mass is the harmonic mean over directions.", "The distance to the next band is the least at one k-point, among the states within 0.1 eV of the edge.", "Coordinates of k are in the reciprocal axes of the conventional cell.", "The remaining notes are on the crystal's structure and ground state.", "r²SCAN+rVV10 puts Cu's and Ag's filled d levels too high, so such a compound's gap is typically 1 to 2 eV too narrow, and can close."], "values": {"electron_mass_mₑ": 2.2, "electron_masses_by_direction_mₑ": {"at 21° from a": 1.5, "at 20° from [1−11]": 2.5, "at 12° from b": 3.6}, "electron_density_of_states_mass_mₑ": 2.7, "effective_density_of_conduction_states_at_300_K_per_cm3": 1.1e+20, "conduction_bottom_at": "zone-boundary point k = (0.5, 0, −0.5)", "distance_to_the_next_conduction_band_eV": 0.05, "hole_mass_mₑ": 3.7, "hole_masses_by_direction_mₑ": {"at 5° from c": 2.0, "at 8° from the normal to the ac plane": 3.8, "at 9° from a": 17}, "hole_density_of_states_mass_mₑ": 5.6, "effective_density_of_valence_states_at_300_K_per_cm3": 3.3e+20, "valence_top_at": "zone-boundary point k = (0, 0, 0.5)", "distance_to_the_next_valence_band_eV": 0.15}, "structure": {"cell": {"a": 6.672, "b": 6.845, "c": 9.026, "alpha": 67.76, "beta": 89.5, "gamma": 79.61}, "sites": [["Ag", "2i", 0.4975, 0.2799, 0.2032], ["Ba", "1a", 0, 0, 0], ["Zr", "1b", 0, 0, 0.5], ["Br", "2i", 0.0625, 0.2914, 0.2135], ["Br", "2i", 0.1407, 0.2234, 0.6411], ["Br", "2i", 0.3628, 0.7762, 0.5075], ["Br", "2i", 0.4547, 0.7289, 0.0838]], "relaxed_in": "r²SCAN+rVV10", "starting_structure": "a calculated one from the Alexandria database"}, "ground_state": {"method": "r²SCAN+rVV10", "program": "dft", "energy_above_hull_meV_per_atom": 55, "magnetic_order": "none"}, "run_times": {"this_property": ["r²SCAN+rVV10 single point with band energies, 5 runs (12 atoms, 32 k-points): from 9 s (bands at 266 k-points) to 25 s (bands at 320 k-points) on 16 vCPUs, summing to 69 s.", "r²SCAN+rVV10 single point with band energies (12 atoms, 32 k-points, bands at 1 k-point): 15 s on 4 vCPUs (Intel Xeon).", "BoltzTraP2, band interpolation and Boltzmann transport (12 atoms, 5 bands, 597 irreducible k-points): 7 s on 4 vCPUs (AMD EPYC).", "Together these used 20 vCPU-minutes."]}}